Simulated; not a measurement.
{"property": "core-level binding energies and their shifts (XPS)", "surface": "bare Ir(111)", "species": "RuO4 (ruthenium tetroxide), after a reaction on the surface. It is split into O3Ru (bonded to the surface's Ir) and O (bonded to the surface's Ir). Within the adsorbate 1 Ru–O bond opened.", "structure_from": "r²SCAN+rVV10 in our DFT code relaxed it, after a search with a learned potential. That search was for the whole adsorbate and met this product on the way, so other products may lie lower, and the barrier to it wasn't calculated. In that functional it lies at -3.74 eV from the clean slab and the free adsorbate.", "series": ["Core levels of the products of the adsorption of compounds of Ru on bare Ir(111), changing the ligands", "Core levels of the products of the adsorption of RuO4 on the close-packed faces of bare metals, changing the metal"], "slab": "The slab was cut from the bulk crystal, with 4 atomic layers. The lowest 2 are held at the bulk's places. Here its cell has 64 Ir, Ru and 4 O in all, on 1.02 nm², which makes 0.98 of the added species per nm².", "definition": "A binding energy is the energy that takes one electron out of that atom's core shell, with the other electrons relaxed and the nuclei held, as in the main line of an X-ray photoelectron spectrum (XPS). It counts from the Fermi level. For a shift from a gas, the clean face's work function is added. A shift is this line less the other, so that a positive one is a higher binding energy. Its initial-state part is the change in the depth of the shell's Kohn–Sham level without a hole, and its final-state part is the rest, which is negative where the hole is better screened. Satellites, multiplets and vibrations are left out.", "method": "Plane-wave PAW DFT in VASP 6.6.1, in r²SCAN, RPBE and PBEsol, all on that one structure, with a cutoff of 450 eV, real-space projectors, Gaussian smearing of 0.15 eV, a shifted 3×3 mesh, and the Coulomb kernel cut off across the vacuum. The PAW files are Ir, Ru and O. Each energy is the difference of two self-consistent total energies, with and without the hole (ΔSCF). The hole is spherical and has no spin, and the rest of the core is frozen. The runs have no spin. The electron goes to the Fermi level. Our own classical correction, for a charge and its mirror image with the calculated dipole, takes out the repulsion of the hole's periodic images. Charges are Bader's, from critic2, and count the hole's own. They're only a rough guide to a shift, since a hole makes its atom's basin swell, and the border between two atoms of one element moves easily. So a species' gain of Bader electrons overstates what the hole draws from the slab, most of all where its atom is bonded to the surface. A bond here is a distance within about 0.4 Å of the sum of two covalent radii.", "scale": "The calculation gives only differences, so each functional is made to match one measured line of each element, which no shift depends on: Ru 3d5/2 at 280 eV from the Fermi level in ruthenium (as given by the X-Ray Data Booklet); O 1s at 539.9 eV in H2O gas (as given by Ozaki et al., 2016); Ir 4f7/2 at 60.8 eV from the Fermi level in iridium (as given by the X-Ray Data Booklet).", "known_errors": "Our lab check was on faces of metals, clean and with atoms or small molecules. r²SCAN missed 19 measured shifts of the substrate's own top atoms by 0.07 eV on average, or 20% of their mean size (RPBE by 0.06 eV and PBEsol by 0.06 eV), and by 0.1 at most, and had the right sign in 15 of the 15 of 0.2 eV or more. It missed 34 binding energies by 0.20 eV on average, or 0.05% (RPBE by 0.26 eV and PBEsol by 0.27 eV), and by 0.7 at most. In a change of those from one species or surface to another it missed by 0.29 eV, or 23% of the changes' mean size. That met our own marks. It had no case like this one, with such a species on this sort of substrate, so these values' errors may be larger. A transition metal's own line in a compound is less sure: r²SCAN missed 6 measured shifts of Ti, Cr, Fe and Co between gases by 0.45 eV on average, or 18% (HSE06 by 0.30 eV). The scale of Ru is set in a metallic crystal, and carries over to other materials less well. On such scales r²SCAN's binding energies of gases were off from measurements by -0.1 to +0.1 eV for Sn, -1.2 to -0.3 eV for Ti, -1.1 to -0.3 eV for Cr, +0.3 to +0.4 eV for Fe and +0.2 to +0.9 eV for Co (at most 0.3%), and no other element was tested. A distance between such a line and another element's has that error too, and shifts between like compounds should be surer. On the molecules by which we chose the PAW files, r²SCAN's shifts differed on average from those of all-electron PySCF, whose whole core relaxes, by 0.34 eV for Ru (5%; 3 molecules; 0.07 eV in the final-state part alone) and 0.03 eV for O (2%; 8 molecules; 0.05 eV in the final-state part alone). No all-electron calculation has tested the frozen core of Ir. In tests on Al, Cu or Ru, a line moved by 0.02 eV on average and 0.07 at most with the holes twice as far apart, at the same coverage (6 holes, in PBEsol); by 0.01 eV on average and 0.02 at most with a finer k-mesh (6 holes, in PBEsol); by 0.04 eV on average and 0.14 at most with a cutoff of 600 eV and exact projectors (6 holes, in r²SCAN). At the top of a tall species the holes' distance moved one by 0.11 eV. No thicker slab of a metal was tested. No shift of a surface species from a free molecule was checked against measurements, and such a one also has the error of the face's vacuum level. The lines are for this coverage, and include the field of the species in the other cells. In three PBEsol tests outside metals, a quarter of the coverage moved a line by 0.14 to 0.37 eV, or 14 to 27% of the species' change to the vacuum level. A line also depends on its structure: bonds 0.02 Å shorter moved one molecule's Hf 4f by 0.22 eV.", "substrate": {"about": "Its own lines are of a hole in a supercell of 64 atoms of the bulk crystal, at the slab's calculated lattice. The scales' crystals have lattices of their own, so even a pure metal's line can differ a little from the one that sets its scale.", "binding_energy_eV": {"Ir 4f7/2": {"r²SCAN": 60.81, "RPBE": 60.81, "PBEsol": 60.81}}, "clean_face's_work_function_eV": {"r²SCAN": 5.56, "RPBE": 5.35, "PBEsol": 5.64}, "work_function_with_the_species_in_r²SCAN_eV": 5.86}, "lines": [{"line": "Ru 3d5/2", "atom": "Ru1", "which_is": "Ru in O3Ru, bonded to 3 O, and to Ir of the surface", "atoms_like_it_with_itself": 1, "bond_lengths_ang": {"O": [1.67, 1.81, 1.82], "surface Ir": [2.57]}, "height_over_the_clean_face's_outermost_heavy_atom_ang": 2.4, "binding_energy_eV": {"r²SCAN": 281.93, "RPBE": 281.73, "PBEsol": 281.69}, "shifts": [{"from": "free RuO4's Ru bonded to 4 O", "eV": {"r²SCAN": -8.16, "RPBE": -7.8, "PBEsol": -7.51}, "initial-state_part_in_r²SCAN_eV": -3.84, "final-state_part_in_r²SCAN_eV": -4.32}], "in_r²SCAN": {"bader_charge_without_and_with_the_hole_e": [1.5, 1.06], "species'_gain_of_bader_electrons_with_the_hole": 1.14, "correction_for_the_hole's_images_already_included_eV": 0.0}}, {"line": "O 1s", "atom": "O2", "which_is": "O, bonded to 3 Ir of the surface", "atoms_like_it_with_itself": 1, "bond_lengths_ang": {"surface Ir": [2.02, 2.02, 2.07]}, "height_over_the_clean_face's_outermost_heavy_atom_ang": 1.3, "binding_energy_eV": {"r²SCAN": 530.16, "RPBE": 530.3, "PBEsol": 530.53}, "shifts": [{"from": "free RuO4's O bonded to Ru", "eV": {"r²SCAN": -3.6, "RPBE": -3.5, "PBEsol": -3.25}, "initial-state_part_in_r²SCAN_eV": -0.09, "final-state_part_in_r²SCAN_eV": -3.51}], "in_r²SCAN": {"bader_charge_without_and_with_the_hole_e": [-0.79, -0.63], "species'_gain_of_bader_electrons_with_the_hole": 0.88, "correction_for_the_hole's_images_already_included_eV": 0.0}}, {"line": "O 1s", "atom": "O3", "which_is": "O in O3Ru, bonded to Ru, and to Ir of the surface", "atoms_like_it_with_itself": 2, "bond_lengths_ang": {"Ru": [1.82], "surface Ir": [1.98]}, "height_over_the_clean_face's_outermost_heavy_atom_ang": 2.1, "binding_energy_eV": {"r²SCAN": 529.64, "RPBE": 529.79, "PBEsol": 530.0}, "shifts": [{"from": "free RuO4's O bonded to Ru", "eV": {"r²SCAN": -4.11, "RPBE": -4.02, "PBEsol": -3.78}, "initial-state_part_in_r²SCAN_eV": -0.69, "final-state_part_in_r²SCAN_eV": -3.42}], "in_r²SCAN": {"bader_charge_without_and_with_the_hole_e": [-0.74, -0.58], "species'_gain_of_bader_electrons_with_the_hole": 0.88, "correction_for_the_hole's_images_already_included_eV": 0.0}}, {"line": "O 1s", "atom": "O4", "which_is": "O in O3Ru, bonded to Ru", "atoms_like_it_with_itself": 1, "bond_lengths_ang": {"Ru": [1.67]}, "height_over_the_clean_face's_outermost_heavy_atom_ang": 3.5, "binding_energy_eV": {"r²SCAN": 529.29, "RPBE": 529.41, "PBEsol": 529.57}, "shifts": [{"from": "free RuO4's O bonded to Ru", "eV": {"r²SCAN": -4.47, "RPBE": -4.4, "PBEsol": -4.2}, "initial-state_part_in_r²SCAN_eV": -0.89, "final-state_part_in_r²SCAN_eV": -3.58}], "in_r²SCAN": {"bader_charge_without_and_with_the_hole_e": [-0.59, -0.49], "species'_gain_of_bader_electrons_with_the_hole": 0.95, "correction_for_the_hole's_images_already_included_eV": 0.0}}, {"line": "Ir 4f7/2", "atom": "Ir5", "which_is": "surface Ir bonded to 9 Ir, and to O and Ru of the species", "atoms_like_it_with_itself": 1, "bond_lengths_ang": {"Ir": "2.69 to 2.85", "species O": [2.07], "species Ru": [2.57]}, "height_over_the_clean_face's_outermost_heavy_atom_ang": 0.1, "binding_energy_eV": {"r²SCAN": 60.7, "RPBE": 60.7, "PBEsol": 60.71}, "shifts": [{"from": "the substrate's own line", "eV": {"r²SCAN": -0.1, "RPBE": -0.11, "PBEsol": -0.09}, "initial-state_part_in_r²SCAN_eV": -0.15, "final-state_part_in_r²SCAN_eV": 0.05}], "in_r²SCAN": {"bader_charge_without_and_with_the_hole_e": [0.12, -0.04], "correction_for_the_hole's_images_already_included_eV": 0.0}}, {"line": "Ir 4f7/2", "atom": "Ir6", "which_is": "surface Ir bonded to 9 Ir, and to O of the species", "atoms_like_it_with_itself": 4, "bond_lengths_ang": {"Ir": "2.63 to 2.77", "species O": [2.02]}, "height_over_the_clean_face's_outermost_heavy_atom_ang": 0.0, "binding_energy_eV": {"r²SCAN": 60.69, "RPBE": 60.69, "PBEsol": 60.69}, "shifts": [{"from": "the substrate's own line", "eV": {"r²SCAN": -0.12, "RPBE": -0.12, "PBEsol": -0.11}, "initial-state_part_in_r²SCAN_eV": -0.14, "final-state_part_in_r²SCAN_eV": 0.02}], "in_r²SCAN": {"bader_charge_without_and_with_the_hole_e": [0.2, 0.04], "range_of_the_like_atoms'_initial-state_shifts_from_this_one_eV": [-0.1, 0.15], "correction_for_the_hole's_images_already_included_eV": 0.0}}], "agreement_of_the_functionals": {"shifts_whose_sign_they_agree_on": 5, "shifts_whose_sign_they_disagree_on": 0, "other_shifts_within_0.1_eV_of_zero_in_one_or_more": 1, "their_mean_span": "0.27 eV, or 8% of the shifts' mean size"}, "clean_face's_top_atoms'_binding_energies_in_r²SCAN_eV": ["Ir bonded to 9 Ir, 0.0 Å deep: 60.34", "Ir bonded to 12 Ir, 2.2 Å deep: 60.96"], "structure": {"about": "In Å, with z along the outward normal. The atoms with lines are numbered, and the rest of the species and the slab's nearest atoms follow.", "cell_ang": [[10.844, 0.0, 0.0], [-5.422, 9.391, 0.0], [0.0, 0.0, 21.0]], "atoms": ["Ru1 0.00 0.00 0.00", "O2 1.68 -2.06 -1.04", "O3 1.55 0.89 -0.31", "O4 -0.22 -1.18 1.15", "Ir5 0.18 -1.26 -2.23", "Ir6 1.60 -3.62 -2.32", "O -1.29 1.24 -0.32", "Ir 1.63 1.16 -2.27", "Ir -1.20 1.17 -2.30", "Ir 3.02 -1.25 -2.31", "Ir 2.93 -5.89 -2.38", "Ir 0.23 -5.91 -2.38", "Ir 1.59 -5.13 -4.53", "Ir -2.51 -1.25 -2.37", "Ir -1.17 -3.60 -2.37", "Ir -1.10 -0.45 -4.49", "Ir 0.24 -2.79 -4.54", "Ir 2.95 -2.79 -4.56", "Ir 4.36 -3.60 -2.37", "Ir 1.59 -0.45 -4.51", "Ir -3.88 1.12 -2.38", "Ir 5.66 -5.89 -2.37", "Ir -6.53 1.11 -2.38"]}, "run_times": ["the ground state of a slab in VASP, in PBEsol and then RPBE and then r²SCAN (69 atoms): 3,140 s on 16 vCPUs (AMD EPYC).", "a core hole of a slab in VASP, in PBEsol and then RPBE and then r²SCAN, 6 runs (69 atoms): 2,416 to 4,805 s each on 16 vCPUs (AMD EPYC, Intel Xeon)."]}